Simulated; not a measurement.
{"formula": "K2MnU3O11", "space_group": "R-3c", "property": "effective masses", "method": {"name": "r²SCAN+U without spin–orbit coupling or phonons, as the bare bands' conductivity masses, averaged over each edge's carriers at 300 K", "program": "The DFT code and BoltzTraP2 26.3.1"}, "notes": ["A carrier's mass is the harmonic mean over directions.", "The distance to the next band is the least at one k-point, among the states within 0.1 eV of the edge.", "A density-of-states mass is that of one band with both spins which would hold as many carriers.", "The moments are held in their order, which a real crystal may have lost at 300 K. Another order, even of nearly the same energy, can halve or double a heavy mass.", "Values are capped at 50 mₑ. A heavier mass is only rough, and the interpolation's noise can make it far too light.", "These masses can depend strongly on the U, and with the same U two codes differed by a quarter in one of our tests. Real carriers in such a crystal may hop as small polarons, which are left out.", "In reality an actinide's 5f bands are much changed by spin–orbit coupling and by correlation, which are left out, so the figures for any edge that is made of them are only a rough guide.", "Coordinates of k are in the reciprocal axes of the conventional cell.", "The remaining notes are on the crystal's structure and ground state.", "In our tests on oxides of divalent Mn or Ni, the gap in r²SCAN with a U was mostly too narrow, by up to 1.8 eV.", "With spin–orbit coupling a gap in r²SCAN+U is usually too narrow, so it needn't be nearer the real one than the gap without.", "r²SCAN+U can choose the wrong magnetic order, or give one to a crystal that really has none."], "caution": "Some of these results are doubtful; see the notes after them.", "structure": {"cell": {"a": 6.841, "c": 36.893}, "sites": [["K", "12c", 0, 0, 0.1715], ["Mn", "6b", 0, 0, 0], ["U", "18e", 0.364, 0, 0.25], ["O", "12c", 0, 0, 0.0948], ["O", "18e", 0.7482, 0, 0.25], ["O", "36f", 0.0185, 0.2796, 0.5323]], "relaxed_in": "r²SCAN+U (U = 1.7 eV on Mn and 1 eV on uranium)", "starting_structure": "a measured one from the Crystallography Open Database"}, "values": {"electron_mass_mₑ": "over 50", "electron_masses_by_direction_mₑ": {"in the ab plane": 44, "along c": "over 50"}, "electron_density_of_states_mass_mₑ": 32, "effective_density_of_conduction_states_at_300_K_per_cm3": 4.6e+21, "conduction_bottom_at": "near k = (0.32, 0.34, 0.23)", "distance_to_the_next_conduction_band_of_its_spin_eV": 0.0, "distance_to_the_conduction_bottom_of_the_other_spin_eV": 0.03, "hole_mass_mₑ": 4.0, "hole_masses_by_direction_mₑ": {"in the ab plane": 3.6, "along c": 5.0}, "hole_density_of_states_mass_mₑ": 3.4, "effective_density_of_valence_states_at_300_K_per_cm3": 1.6e+20, "valence_top_at": "Γ", "distance_to_the_next_valence_band_of_its_spin_eV": 0.0, "distance_to_the_valence_top_of_the_other_spin_eV": 0.45}, "ground_state": {"method": "r²SCAN+U", "program": "dft", "energy_above_hull_meV_per_atom": 0, "magnetic_order": "ferromagnetic"}, "notes_on_the_results": {"notes": ["Electrons, whose edge lies at a point near k = (0.32, 0.34, 0.23): 44.0 mₑ in the ab plane and 6700 along c, with a harmonic mean of 66. Their density-of-states mass, that of one band with both spins which would hold as many carriers as all their valleys do, is 32.2 mₑ. Two bands of one spin meet at the edge. The other spin's edge lies about 0.03 eV higher.", "Two bands of one spin meet at the valence top.", "The remaining notes are on the crystal's structure and ground state.", "The ground state's band edges weren't searched for again with spin–orbit coupling, so its gap with that may be too wide."], "on_the_method": {"known_error": "We have no test on magnets or on bands as narrow as its electrons' and holes', whose masses depend strongly on the functional and the U, and whose real carriers often hop as small polarons."}}, "run_times": {"this_property": ["r²SCAN+U single point with band energies, 9 runs (34 atoms, 128 k-points, spin-polarised): from 62 s (bands at 1 k-point) to 3.2 min (bands at 160 k-points) on 16 vCPUs (AMD EPYC), summing to 20 min.", "BoltzTraP2, band interpolation and Boltzmann transport (34 atoms, 38 bands, 161 irreducible k-points): 15 s on 4 vCPUs (Intel Xeon).", "Together these used 5.3 vCPU-hours."]}}